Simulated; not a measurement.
{"formula": "Sc4Ru3Ge", "space_group": "R-3m", "property": "optical response and colour of a metal", "method": {"name": "r²SCAN", "program": "dft", "known_error": "In our tests on 21 metals, its reflectance near 633 nm missed the measured one by 4 percentage points in the median, but by 19 to 28 in copper, TiN and AuAl₂, and in an earlier test by 38 in VN."}, "notes": ["The spectrum is that of independent particles, without local fields or spin–orbit coupling. The free electrons' damping isn't calculated, but taken as 0.1 eV. The transitions between bands are smeared by 0.1 eV, and their lifetimes, which would smooth peaks and dips, are left out.", "A reflectance is a flat surface's at normal incidence, and the colour is that of its mirror reflection in daylight. They and ε are means over polarisations. The film is free-standing and has that mean ε, and the sunlight is AM1.5G. The sphere is far smaller than the wavelength, and a value for a range is a mean over photon energy. The dip is the lowest clear local minimum from 390 to 750 nm, and its place is only rough.", "The lowest plasmon is taken as the first energy at which ε₁ rises through zero with an ε₂ under 2, or under 5 if that zero is sharp. The strongest peak of energy loss can lie far higher. Over 8 eV ε₁ often grazes zero, so the plasmon can be many eV wide, and another zero could have counted. Its energy hasn't been tested against measurement."], "structure": {"cell": {"a": 4.543, "c": 22.475}, "sites": [["Sc", "6c", 0, 0, 0.1206], ["Sc", "6c", 0, 0, 0.3721], ["Ru", "3a", 0, 0, 0], ["Ru", "6c", 0, 0, 0.2486], ["Ge", "3b", 0, 0, 0.5]], "relaxed_in": "r²SCAN", "starting_structure": "a calculated one from the Alexandria database"}, "values": {"unscreened_plasma_energy_of_free_electrons_eV": 3.94, "least_unscreened_plasma_energy_over_polarisations_eV": 3.7, "polarisation_of_plasmon_and_onset": "none, as they are those of the mean ε", "lowest_plasmon_eV": 13.15, "interband_onset_eV": null, "reflectance_percent": {"450 nm": 43, "550 nm": 42, "633 nm": 50, "650 nm": 51}, "permittivity_at_633_nm": {"ε1": -0.81, "ε2": 14}, "dip_in_reflectance": {"wavelength_nm": 560, "reflectance_percent": 42}, "interband_ε2": {"0.5 eV": 64, "0.75 eV": 52, "1 eV": 44, "1.25 eV": 29, "1.5 eV": 22, "2 eV": 14, "3 eV": 14, "5 eV": 11}, "plasmonic_quality_−ε1/ε2_at_633_nm": 0.06, "colour_CIELAB": {"L*": 72, "a*": 3, "b*": 0, "C*": 3}, "sunlight_absorbed_by_an_opaque_piece_percent": 44, "daylight_through_a_10_nm_film_percent": 32, "width_of_hyperbolic_range_eV": 0.0, "absorption_of_a_small_sphere_in_water_um2_per_um3": {"400 to 700 nm": 14, "700 to 1350 nm": 5.6}, "mean_interband_ε2_from_800_to_2500_nm": 41}, "ground_state": {"method": "r²SCAN", "program": "dft", "energy_above_hull_meV_per_atom": 16, "magnetic_order": "none"}, "notes_on_the_results": {"notes": ["The free electrons' plasma energy is 3.94 eV (4.1 across c and 3.7 along c). The mean ε₁ first rises through zero at 2.01 eV, but with an ε₂ of 14 that is too damped to count as a plasmon. The lowest zero that is sharp, or has little loss, is the plasmon at 13.15 eV.", "Up to 8 eV, the mean ε₂ of the transitions between bands has a local peak of 20 at 3.8 eV. It is already over 1 at 0.3 eV, the lowest energy that is looked at, so no onset is given. A clear window, in which it stays under 1 just above the plasmon, is looked for only where the plasmon lies under 5 eV.", "At 633 nm, by axis, ε is −1.5 + 14i across c and 0.62 + 14i along c. Depending on the polarisation, it reflects 51% across c and 48% along c, a contrast of 3 points.", "Between 0.5 and 5 eV, a small sphere of it in water absorbs with its most prominent peak at 2.08 eV, where its cross-section for each volume is 15 μm² per μm³ and ε is 0.52 + 13i for the polarisation that absorbs most. By 5 eV that cross-section has risen further, to 46. The sphere's plasmon needs ε₁ near −3.5 and a small ε₂.", "From 3.85 eV to 3.99 eV, ε₁ is negative for one polarisation and positive for another, and that is the widest of several such stretches. But to count as hyperbolic it has to be larger in size than ε₂ in both, and no such range is 0.05 eV wide. Within that stretch it comes nearest at 3.95 eV, where ε is −0.67 + 19i across c and 0.99 + 21i along c."]}, "run_times": {"this_property": ["r²SCAN single point with independent-particle optics (8 atoms, 500 k-points, 76 empty bands): 31 min on 4 vCPUs (AMD EPYC)."]}}